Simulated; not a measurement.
{"formula": "BaLaNpO6", "space_group": "P-31c", "property": "effective masses", "method": {"name": "r²SCAN without spin–orbit coupling or phonons, as the bare bands' conductivity masses, averaged over each edge's carriers at 300 K", "program": "The DFT code and BoltzTraP2 26.3.1"}, "notes": ["A carrier's mass is the harmonic mean over directions.", "The distance to the next band is the least at one k-point, among the states within 0.1 eV of the edge.", "A density-of-states mass gives the effective density of states at 300 K, and can lie under the conductivity mass where a band isn't parabolic.", "Values are capped at 50 mₑ. A heavier mass is only rough, and the interpolation's noise can make it far too light.", "In reality an actinide's 5f bands are much changed by spin–orbit coupling and by correlation, which are left out, so the figures for any edge that is made of them are only a rough guide.", "The remaining notes are on the crystal's structure and ground state.", "Where empty 5f levels set the gap, that in r²SCAN can be far narrower than a hybrid functional's, and we haven't tested it against measurement.", "With spin–orbit coupling a gap in r²SCAN is usually too narrow, so it needn't be nearer the real one than the gap without."], "caution": "Some of these results are doubtful; see the notes after them.", "values": {"electron_mass_mₑ": "over 50", "electron_masses_by_direction_mₑ": {"in the ab plane": "over 50", "along c": "over 50"}, "electron_density_of_states_mass_mₑ": 40, "effective_density_of_conduction_states_at_300_K_per_cm3": 6.3e+21, "conduction_bottom_at": "Γ", "distance_to_the_next_conduction_band_eV": 0.0, "hole_mass_mₑ": 2.9, "hole_masses_by_direction_mₑ": {"in the ab plane": 3.6, "along c": 2.1}, "hole_density_of_states_mass_mₑ": 5.2, "effective_density_of_valence_states_at_300_K_per_cm3": 3e+20, "valence_top_at": "M", "distance_to_the_next_valence_band_eV": 0.1}, "structure": {"cell": {"a": 6.127, "c": 10.196}, "sites": [["Ba", "2b", 0, 0, 0], ["La", "2c", "1/3", "2/3", 0.25], ["Np", "2d", "2/3", "1/3", 0.25], ["O", "12i", 0.0468, 0.3969, 0.6447]], "relaxed_in": "r²SCAN", "starting_structure": "a calculated one from the Alexandria database"}, "ground_state": {"method": "r²SCAN", "program": "dft", "energy_above_hull_meV_per_atom": 102, "magnetic_order": "none"}, "notes_on_the_results": {"notes": ["Electrons, whose edge lies at Γ: 920 mₑ in the ab plane and 440 along c, with a harmonic mean of 680. Their density-of-states mass, with all bands and valleys, is 39.9 mₑ. At the edge's own wavevector, the next band lies 0.03 eV higher. Among the states within 0.1 eV of the edge, that vertical distance falls to zero.", "The gap of these bands, 1.46 eV, is well under HSE06's with spin–orbit coupling, 2.81, so their edges may be other states than the real ones, or have other shapes."], "on_the_method": {"known_error": "We have no test on bands as narrow as its electrons', whose masses depend strongly on the functional, and whose real carriers often hop as small polarons."}}, "run_times": {"this_property": ["r²SCAN single point with band energies (18 atoms, 48 k-points, bands at 28 k-points): 22 s on 4 vCPUs (Intel Xeon).", "r²SCAN single point with band energies, 4 runs (18 atoms, 48 k-points): from 9 s (bands at 110 k-points) to 29 s (bands at 320 k-points) on 16 vCPUs (AMD EPYC), summing to 70 s.", "BoltzTraP2, band interpolation and Boltzmann transport (18 atoms, 10 bands, 274 irreducible k-points): 5 s on 4 vCPUs (AMD EPYC).", "Together these used 20 vCPU-minutes."]}}